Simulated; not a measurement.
{"formula": "Ni14IrGe", "space_group": "Amm2", "property": "magnetic ground state among collinear orders", "method": {"name": "r²SCAN", "program": "dft", "known_error": "On metals of V to Ni other than oxides and halides in our tests, it told rightly whether a magnet has a net moment or is an antiferromagnet in 82 of 96, made strong magnets' net moments 14% too large on average, and gave moments to 13 of 22 that have no magnetic order. Its competing phases and elements may have used any of our builds. Put on one zero, their energies agreed within 0.13 meV per atom in nine of ten, but about one magnetic run in fifty ended in another state."}, "notes": ["The moments are spins alone, and a site's is that within a sphere whose radius is about 0.4 of its atom's shortest bond.", "A label such as Ni1 counts that element's sites, in the structure's order.", "The values with spin–orbit coupling rest on a further run, with no atom moved and the spins started along c. All the others leave it out.", "Moments that are too large can reverse the polarisation's sign, as they do in iron.", "In our tests r²SCAN made most magnetic metals' net moments too large, a few by over half. A weak moment can be several times too large, and even a large one may not be real."], "caution": "Some of these results are doubtful; see the notes after them.", "values": {"magnetic_order": "ferromagnetic", "kind_of_order_is_decided_in_this_method": true, "net_moment_μB_per_formula_unit": 9.79, "magnetisation_T": 0.65, "site_moments_μB": {"Ni1": 0.83, "Ni2": 0.71, "Ni3": 0.8, "Ni4": 0.74, "Ni5": 0.82, "Ni6": 0.53, "Ni7": 0.74, "Ir": 0.36}, "spin_polarisation_at_fermi_level_percent": -67, "with_spin_orbit": {"sizes_of_spin_moments_μB": {"Ni": {"from": 0.52, "to": 0.84}, "Ir": 0.34}, "net_spin_moment_μB_per_formula_unit": 9.85}, "without_it_on_the_same_k_points": {"sizes_of_spin_moments_μB": {"Ni": {"from": 0.53, "to": 0.84}, "Ir": 0.36}, "net_spin_moment_μB_per_formula_unit": 9.95}, "list_of_orders": [{"order": "parallel spins", "energy_meV_per_magnetic_atom": 0}, {"order": "no moments", "energy_meV_per_magnetic_atom": 84}]}, "structure": {"cell": {"a": 8.162, "b": 4.969, "c": 8.692}, "sites": [["Ni", "2a", 0, 0, -0.0001], ["Ni", "2a", 0, 0, 0.5], ["Ni", "4c", 0.2439, 0, 0.6646], ["Ni", "4c", 0.2467, 0, 0.1658], ["Ni", "4d", 0, 0.2496, 0.2494], ["Ni", "4e", 0.5, 0.2486, 0.5799], ["Ni", "8f", 0.244, 0.2487, 0.4169], ["Ir", "2b", 0.5, 0, 0.8289], ["Ge", "2b", 0.5, 0, 0.3292]], "relaxed_in": "r²SCAN", "starting_structure": "a calculated one from the Alexandria database"}, "ground_state": {"method": "r²SCAN", "program": "dft", "energy_above_hull_meV_per_atom": 46}, "notes_on_the_results": {"notes": ["By their coarse meshes of k-points, the list's energies can be several meV off.", "The polarisation is averaged over about 0.1 eV, and is negative since it favours the minority spin.", "This is the lowest state found from 13 collinear starts. The list's distances and energies, per Ni, are from rougher runs with fewer k-points, on the structure relaxed from parallel spins. With the two compared states relaxed and with the full k-points, the best other state lies 82 meV per Ni higher."]}}